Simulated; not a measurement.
{"title": "On Mo(110) with an adatom, one Mo atom takes 6 CO", "sort": "ligands on a metal's adatom", "process": "A model of a step in thermal atomic layer etching. Materials and reagents are varied systematically, so this pair needn't be a known or workable etch.", "surface": "Mo(110) with an adatom. The reacting atom is the added Mo. It starts with 4 Mo as neighbours.", "notation": "Each energy is that of its equation's right side less the left, so it's negative where energy is released. What isn't in square brackets is a gas.", "series": [{"series": "On Mo(110) with an adatom, one Mo atom takes one CO after another", "what_changes": "their number", "here": 6}], "method": {"slab": "The slab was cut from the crystal at r²SCAN+rVV10's lattice, with 3 atomic layers, of which the lowest is held at the bulk's places. One further atom sits where the crystal would go on. For this record DFT relaxed all but the 25 held atoms of the slab's 76 (Mo₇₆), in a periodic cell of 15.72 by 13.61 Å at 55° (1.75 nm²) that is 25 Å high.", "dft": "Plane-wave PAW DFT in our DFT code, with a cutoff of 570 eV (around which the plane waves fade out), a 3×3 mesh of k-points centred on Γ, Gaussian smearing of 0.1 eV and a dipole correction. Each gas is one molecule in a box, at the same cutoff. Structures were converged on r²SCAN+rVV10's own forces, to 0.03 eV/Å unless a doubt says otherwise, by our optimiser, in which a learned potential only chooses the next point. Each energy is then a single point with a search for lower electronic states, magnetic ones included. The values in rev-vdW-DF2 and RPBE are such single points on r²SCAN+rVV10's structures, and not those methods' own minima or saddles. RPBE has no dispersion term, so can put a state that dispersion binds, as it does a large adsorbed molecule, far too high.", "search": "Each changed surface was searched with the potential PET-MAD-S 1.6, learned from r²SCAN without spin, with D3(BJ) added, in 144 relaxations from random starts, short hot dynamics and ligands placed anew. The lowest forms were then annealed and ranked again by a second learned potential, for further starts. Only forms in which every ligand is whole and bonded to the reacting atom, and no other metal atom has moved by over 1.6 Å, were counted. Each ligand also had to be no more than 0.3 Å further from the adatom than from the terrace, unless DFT left it with a short bond to the adatom. Molecules' shapes and spins were searched with the learned potential OrbMol-v2. DFT relaxed the lowest one or few of each, and its own lowest is given. A lower form may exist.", "crystal": "The bulk crystal is Mo in the space group Im-3m, relaxed in r²SCAN+rVV10, with a 21×21×21 mesh of k-points."}, "known_errors": ["This sort of step hasn't been checked against measurements on surfaces.", "A search with twice the effort and another seed led DFT to a form of one of the changed surfaces over 0.1 eV lower in 11 of 46 repeated cases (by up to 1.33 eV). Those repeats were made without any deeper search. On halides, slabs with 1.5 to 2.1 times the atoms changed 12 cases' energies by 0.076 eV on average (2.1% of their mean size), and by at most 0.22. VASP, on the same structures and where it found the same total moments, changed 26 cases' energies by 0.035 eV on average (1.3% of their mean size), and by at most 0.18. A finer k-mesh changed 24 cases' energies by 0.007 eV on average (0.2% of their mean size), and by at most 0.08.", "Molecules and crystals passed our check of the changes between like cases, against measured or tabulated enthalpies, which include the vibrations that these energies lack. r²SCAN+rVV10's mean errors, with their shares of the enthalpies' mean size, were 0.17 eV (5%) for 19 sublimations of halides, 0.10 eV (9%) for 13 gaseous dimers and adducts, 0.31 eV (33%) for 9 gas reactions that each exchange two to four F for Cl (half of it from InF₃ alone) and 0.33 eV (35%) for 4 reactions that form gaseous acetylacetonates. In the first two groups its values mostly lie above the enthalpies. On r²SCAN+rVV10's structures the four shares were 4, 8, 50 and 52% in HSE06-D3(BJ); 11, 10, 39 and 46% in rev-vdW-DF2; 43, 42, 41 and 53% in RPBE; 4, 5, 35 and 24% in ωB97M-V.", "No carbonyl was checked against measurements, and these methods may all bind CO far too strongly. The hybrids bind two CO to gaseous CoCl₂, NiCl₂ and CuCl 24 to 59% more weakly than r²SCAN+rVV10 does.", "Energies are electronic ones, extrapolated to no smearing, with no zero-point, thermal or entropy terms and no spin–orbit coupling. They hold for this slab and coverage, and the slab's size wasn't varied for this case.", "These are differences between minima. No barrier was calculated, nor any decomposition of the ligands, and each gas is the one written molecule, though some would condense or form larger ones."], "values": [{"quantity": "energy to take up the last ligand", "definition": "[the surface with 5 CO on its Mo atom] + CO → [the surface with 6 CO on its Mo atom]", "eV": {"r²SCAN+rVV10": -0.28, "rev-vdW-DF2": -0.23, "RPBE": 0.1}, "agreement": "The 2 methods with dispersion agree on the sign, and span 0.05 eV, or 18% of r²SCAN+rVV10's value. RPBE, without dispersion, has the opposite sign to r²SCAN+rVV10."}, {"quantity": "energy for the atom to leave with its ligands", "definition": "[the surface with 6 CO on its Mo atom] → [the surface without its Mo atom] + Mo(CO)₆", "eV": {"r²SCAN+rVV10": 5.62, "rev-vdW-DF2": 4.96, "RPBE": 2.29}, "agreement": "The 2 methods with dispersion agree on the sign, and span 0.66 eV, or 12% of r²SCAN+rVV10's value. RPBE, without dispersion, has the same sign as r²SCAN+rVV10."}, {"quantity": "energy of the whole removal from this site", "definition": "[the starting surface] + 6 CO → [the surface without its Mo atom] + Mo(CO)₆", "eV": {"r²SCAN+rVV10": -6.19, "rev-vdW-DF2": -5.95, "RPBE": -5.31}, "agreement": "The 2 methods with dispersion agree on the sign, and span 0.24 eV, or 4% of r²SCAN+rVV10's value. RPBE, without dispersion, has the same sign as r²SCAN+rVV10."}, {"quantity": "energy of the whole removal from the bulk crystal", "definition": "[one Mo atom's share of the bulk crystal] + 6 CO → Mo(CO)₆", "eV": {"r²SCAN+rVV10": -5.26, "rev-vdW-DF2": -5.07, "RPBE": -4.54}, "agreement": "The 2 methods with dispersion agree on the sign, and span 0.19 eV, or 4% of r²SCAN+rVV10's value. RPBE, without dispersion, has the same sign as r²SCAN+rVV10."}], "notes": ["In the search for the surface with 5 CO on its Mo atom, the learned potential met a form 0.28 eV below its own lowest, in which a ligand was no longer bonded to the reacting atom, and which DFT didn't calculate. That form was passed over, so the state may be metastable.", "With 5 CO, a ligand lies over 0.3 Å nearer to a terrace atom than to the adatom, but still has a bond to both.", "In the surface with 5 CO on its Mo atom one CO has a Bader charge of -1.3, so the surface has reduced it, and it's no longer a plain neutral donor.", "With 5 CO, a CO is bound side-on, by its O too.", "In the search for the surface with 6 CO on its Mo atom, the learned potential met a form 1.29 eV below its own lowest, in which a ligand was no longer bonded to the reacting atom, and which DFT didn't calculate. That form was passed over, so the state may be metastable.", "With 6 CO, a ligand lies over 0.3 Å nearer to a terrace atom than to the adatom, but still has a bond to both.", "In the surface with 6 CO on its Mo atom one CO has a Bader charge of -1.4, so the surface has reduced it, and it's no longer a plain neutral donor.", "With 6 CO, a CO is bound side-on, by its O too."], "states": {"about": "All of these are r²SCAN+rVV10's, unless a key names another method. An atom's number is its place in the cell, and a bonded neighbour is any atom within about 1.3 times the sum of the covalent radii. Where a molecule has no bound empty level, its LUMO is a state of its box. A d band's centre is taken from 10 eV below the Fermi level to 5 eV above. The dipole is the whole cell's, and is positive where its positive end is on top. Numbers differ from state to state. Positions are those of the reacting atom, its ligands and their bonded neighbours, or of the atoms around a vacancy, with the vacuum along +z.", "each": [{"state": "the starting surface", "formula": "Mo₇₆", "bonded_neighbours_Å": {"Mo76": "Mo63 2.39, Mo64 2.39, Mo68 2.76, Mo59 2.76"}, "bonds_that_tie_it_to_the_surface_Å": {"Mo76": [2.39, 2.39, 2.76, 2.76]}, "bader_charges_e": {"Mo76": -0.08}, "work_function_eV": 4.55, "d_band_centres_from_the_fermi_level_eV": {"Mo76": -0.06}, "dipole_e_Å": 0.25, "positions_Å": "Mo59 11.00 2.27 10.39; Mo63 9.42 4.45 10.30; Mo64 12.59 4.45 10.30; Mo68 11.00 6.63 10.39; Mo76 11.00 4.45 12.09"}, {"state": "the surface with 5 CO on its Mo atom", "formula": "Mo₇₆C₅O₅", "other_starts_relaxed_by_dft_lie_higher_by_eV": [0.02], "bonded_neighbours_Å": {"Mo76": "C83 2.05, C85 2.10, C79 2.14, C77 2.46, C81 2.46, O82 2.22, O78 2.23, Mo63 2.67, Mo64 2.68, Mo68 2.95, Mo59 3.07"}, "bonds_that_tie_it_to_the_surface_Å": {"Mo76": [2.67, 2.68, 2.95, 3.07]}, "ligands'_bonds_to_metal_atoms_Å": ["CO: C77–Mo59 2.14, C77–Mo60 2.22, C77–Mo64 2.39, C77–Mo76 2.46, O78–Mo76 2.23", "CO: C79–Mo63 2.17, C79–Mo67 2.31, C79–Mo68 2.18, C79–Mo76 2.14, O80–Mo67 2.14", "CO: C81–Mo58 2.22, C81–Mo59 2.13, C81–Mo63 2.38, C81–Mo76 2.46, O82–Mo76 2.22", "CO: C83–Mo76 2.05", "CO: C85–Mo64 2.22, C85–Mo68 2.35, C85–Mo69 2.30, C85–Mo76 2.10, O86–Mo69 2.11"], "rise_from_its_starting_place_Å": 0.27, "bader_charges_e": {"Mo76": 1.38, "C77": 0.1, "C79": -0.19, "C81": 0.1, "C83": 1.0, "C85": 0.04, "sum over the ligands": -4.7}, "work_function_eV": 5.13, "d_band_centres_from_the_fermi_level_eV": {"Mo76": -0.39}, "dipole_e_Å": -0.34}, {"state": "the surface with 6 CO on its Mo atom", "formula": "Mo₇₆C₆O₆", "other_starts_relaxed_by_dft_lie_higher_by_eV": [0.0, 0.11, 0.23, 0.23], "bonded_neighbours_Å": {"Mo76": "C85 2.02, C87 2.02, C81 2.04, C83 2.29, C79 2.32, C77 2.53, Mo63 2.66, Mo64 2.98, Mo59 3.01, Mo68 3.30"}, "bonds_that_tie_it_to_the_surface_Å": {"Mo76": [2.66, 2.98, 3.01, 3.3]}, "ligands'_bonds_to_metal_atoms_Å": ["CO: C77–Mo63 2.28, C77–Mo67 2.26, C77–Mo68 2.02, C77–Mo76 2.53, O78–Mo67 2.14, O78–Mo72 2.35", "CO: C79–Mo58 2.20, C79–Mo59 2.05, C79–Mo63 2.32, C79–Mo76 2.32, O80–Mo54 2.34, O80–Mo58 2.15", "CO: C81–Mo76 2.04", "CO: C83–Mo59 2.16, C83–Mo60 2.30, C83–Mo64 2.08, C83–Mo76 2.29, O84–Mo55 2.29, O84–Mo60 2.19", "CO: C85–Mo76 2.02", "CO: C87–Mo76 2.02"], "rise_from_its_starting_place_Å": 0.49, "bader_charges_e": {"Mo76": 1.24, "C77": -0.18, "C79": -0.18, "C81": 0.89, "C83": -0.26, "C85": 0.97, "C87": 0.94, "sum over the ligands": -4.74}, "work_function_eV": 4.98, "d_band_centres_from_the_fermi_level_eV": {"Mo76": -0.46}, "dipole_e_Å": -0.18, "positions_Å": "Mo54 9.35 -0.02 10.43; Mo55 12.57 -0.03 10.35; Mo58 7.82 2.25 10.30; Mo59 11.02 2.27 10.32; Mo60 14.20 2.24 10.35; Mo63 9.31 4.44 10.38; Mo64 12.72 4.53 10.33; Mo67 7.83 6.62 10.36; Mo68 11.13 6.63 10.32; Mo72 9.41 8.87 10.45; Mo76 10.80 4.24 12.58; C77 9.65 6.30 11.65; O78 8.86 7.29 12.11; C79 9.51 2.53 11.68; O80 8.74 1.51 12.10; C81 12.07 5.56 13.46; O82 12.77 6.27 14.02; C83 12.51 2.99 11.71; O84 12.75 1.67 11.88; C85 11.10 2.76 13.92; O86 11.25 1.92 14.67; C87 9.31 4.82 13.83; O88 8.47 5.12 14.54"}, {"state": "CO", "formula": "CO", "bader_charges_e": {"C1": 1.21}}, {"state": "the surface without its Mo atom", "formula": "Mo₇₅", "work_function_eV": 4.85, "dipole_e_Å": 0.0}, {"state": "Mo(CO)₆", "formula": "MoC₆O₆", "bonded_neighbours_Å": {"Mo1": "C10 2.05, C6 2.05, C12 2.05, C4 2.05, C2 2.05, C8 2.05"}, "bader_charges_e": {"Mo1": 1.45, "C2": 0.93, "C4": 0.93, "C6": 0.93, "C8": 0.93, "C10": 0.93, "C12": 0.93}, "homo_lumo_gap_eV": {"r²SCAN+rVV10": 3.91}, "positions_Å": "Mo1 9.01 8.52 8.49; C2 7.20 7.70 7.98; O3 6.19 7.24 7.70; C4 8.11 9.56 10.02; O5 7.62 10.14 10.87; C6 8.66 10.09 7.22; O7 8.46 10.97 6.51; C8 9.90 7.48 6.96; O9 10.40 6.90 6.11; C10 10.82 9.34 8.99; O11 11.83 9.80 9.27; C12 9.37 6.95 9.77; O13 9.56 6.08 10.48"}]}, "run_times": ["r²SCAN+rVV10 relaxation in our DFT code, with the learned potential PET-MAD choosing the steps, 8 runs (76 to 88 atoms): 643 to 3,519 s each on 32 vCPUs (AMD EPYC, Intel Xeon).", "r²SCAN+rVV10 single point in our DFT code, with a search for lower electronic states, 8 runs (76 to 88 atoms): 594 to 1,151 s each on 32 vCPUs (AMD EPYC, Intel Xeon).", "rev-vdW-DF2 single point in our DFT code, with a search for lower electronic states, 2 runs (75 to 76 atoms): 564 to 715 s each on 16 vCPUs (AMD EPYC).", "RPBE single point in our DFT code, with a search for lower electronic states, 2 runs (75 to 76 atoms): 452 to 505 s each on 16 vCPUs (AMD EPYC, Intel Xeon).", "search for low forms with the learned potential PET-MAD and D3(BJ), 7 runs (75 to 88 atoms): 804 to 1,618 s each on 16 vCPUs (AMD EPYC, Intel Xeon).", "anneals by molecular dynamics, and relaxations with a learned potential, and not DFT, 3 runs (75 to 88 atoms): 107 to 158 s each on one shared H100.", "rev-vdW-DF2 single point in our DFT code, with a search for lower electronic states, 2 runs (86 to 88 atoms): 251 to 263 s each on 32 vCPUs (AMD EPYC).", "RPBE single point in our DFT code, with a search for lower electronic states, 2 runs (86 to 88 atoms): 246 to 597 s each on 32 vCPUs (AMD EPYC, Intel Xeon).", "search for a molecule's low forms with the learned potential OrbMol-v2, 2 runs (3 to 13 atoms): 7 to 178 s each on 8 vCPUs (AMD EPYC).", "r²SCAN+rVV10 relaxation of a molecule in our DFT code, with the learned potential OrbMol-v2 choosing the steps, 2 runs (2 to 13 atoms): 11 to 112 s each on 16 vCPUs (AMD EPYC).", "r²SCAN+rVV10 single point of a molecule in our DFT code, with a search for lower electronic states (2 atoms): 36 s on 8 vCPUs (AMD EPYC).", "rev-vdW-DF2 single point of a molecule in our DFT code, with a search for lower electronic states (2 atoms): 18 s on 8 vCPUs (AMD EPYC).", "RPBE single point of a molecule in our DFT code, with a search for lower electronic states (2 atoms): 11 s on 8 vCPUs (AMD EPYC).", "r²SCAN+rVV10 relaxation in our DFT code, with the learned potential PET-MAD choosing the steps (75 atoms): 216 s on 16 vCPUs (AMD EPYC).", "r²SCAN+rVV10 single point in our DFT code, with a search for lower electronic states (75 atoms): 1,522 s on 16 vCPUs (Intel Xeon).", "r²SCAN+rVV10 single point of a molecule in our DFT code, with a search for lower electronic states (13 atoms): 76 s on 16 vCPUs (AMD EPYC).", "rev-vdW-DF2 single point of a molecule in our DFT code, with a search for lower electronic states (13 atoms): 33 s on 16 vCPUs (AMD EPYC).", "RPBE single point of a molecule in our DFT code, with a search for lower electronic states (13 atoms): 20 s on 16 vCPUs (AMD EPYC).", "r²SCAN+rVV10 single point of the bulk crystal in our DFT code, with a search for lower electronic states (1 atoms): 14 s on 16 vCPUs (AMD EPYC).", "rev-vdW-DF2 single point of the bulk crystal in our DFT code, with a search for lower electronic states (1 atoms): 10 s on 16 vCPUs (AMD EPYC).", "RPBE single point of the bulk crystal in our DFT code, with a search for lower electronic states (1 atoms): 9 s on 16 vCPUs (AMD EPYC)."]}